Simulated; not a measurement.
{"formula": "Ag5Au5Ga2", "space_group": "C2/m", "property": "electric field gradients and quadrupole couplings", "method": {"name": "r²SCAN", "program": "dft", "known_error": "These runs use's own PAW data, which differ from the ground state's."}, "notes": ["The gradients are for atoms at rest. Vzz is the tensor's principal value of largest size. A coupling is the size of eQVzz/h, for the isotope's tabulated quadrupole moment Q (Stone, IAEA, INDC(NDS)-0833, 2021). A site's number counts its element's sites in the structure's order.", "Spin–orbit coupling is left out, which can move the gradients at and beside Au. In our tests it moved some heavy elements' by next to nothing, and Bi's in Bi₂Se₃ by over half."], "caution": "Some of these results are doubtful; see the notes after them.", "values": {"sites": {"Ag1": {"Vzz_1e21_V_per_m2": -1.41, "asymmetry": 0.95}, "Ag2": {"Vzz_1e21_V_per_m2": -1.44, "asymmetry": 0.48}, "Ag3": {"Vzz_1e21_V_per_m2": 2.08, "asymmetry": 0.6}, "Au1": {"Vzz_1e21_V_per_m2": 7.97, "asymmetry": 0.63, "Vzz_axis": "along b", "isotope": "197Au", "quadrupole_coupling_size_MHz": 105, "highest_NQR_line_MHz": 56.0}, "Au2": {"Vzz_1e21_V_per_m2": 9.03, "asymmetry": 0.91, "Vzz_axis": "towards a neighbouring Ga", "isotope": "197Au", "quadrupole_coupling_size_MHz": 119, "highest_NQR_line_MHz": 67.5}, "Au3": {"Vzz_1e21_V_per_m2": -4.95, "asymmetry": 0.8, "Vzz_axis": "along c", "isotope": "197Au", "quadrupole_coupling_size_MHz": 65.5, "highest_NQR_line_MHz": 36.0}, "Ga": {"Vzz_1e21_V_per_m2": 1.65, "asymmetry": 0.5, "isotope": "69Ga", "quadrupole_coupling_size_MHz": 6.81, "highest_NQR_line_MHz": 3.55}}}, "structure": {"cell": {"a": 13.792, "b": 4.579, "c": 8.059, "beta": 124.97}, "sites": [["Ag", "2a", 0, 0, 0], ["Ag", "4i", 0.0874, 0, 0.7515], ["Ag", "4i", 0.1783, 0, 0.4982], ["Au", "2d", 0, 0.5, 0.5], ["Au", "4i", 0.2561, 0, 0.2077], ["Au", "4i", 0.4318, 0, 0.7545], ["Ga", "4i", 0.3397, 0, 0.9675]], "relaxed_in": "r²SCAN", "starting_structure": "a calculated one from the Alexandria database"}, "ground_state": {"method": "r²SCAN", "program": "dft", "energy_above_hull_meV_per_atom": 44, "magnetic_order": "none"}, "notes_on_the_results": {"notes": ["At Au1, a coarser mesh of k-points changes the gradient by 12%.", "At Au3, a coarser mesh of k-points changes the gradient by 17%.", "By Löwdin's projections in the DFT code, Au1's d orbitals hold 9.76 electrons, and dxy + dx²−y² − (dxz + dyz)/2 − dz² is −0.04, with z along the axis of Vzz; Au2's d orbitals hold 9.68 electrons, and dxy + dx²−y² − (dxz + dyz)/2 − dz² is −0.02, with z along the axis of Vzz; Au3's d orbitals hold 9.72 electrons, and dxy + dx²−y² − (dxz + dyz)/2 − dz² is +0.03, with z along the axis of Vzz. These counts move charge from anions to cations, so they compare only between sites with like neighbours, and to about 0.03 electron. A positive imbalance makes Vzz more positive, but uneven p orbitals, which aren't counted, often outweigh it.", "The gradient at Au1, Au2 and Au3 is less sure than the known error says. Those of linear gold(I) were 11 to 38% too small, and those of square-planar gold(III) up to 1.9 mm/s off, most of all where the measured one is near zero.", "At Ag1, Ag2, Ag3 and Ga, a coarser mesh of k-points may change the gradient by up to a quarter, or by 0.04 × 10²¹ V/m² where it is small.", "Where the asymmetry is near 1, Vzz's sign and axis say little."]}, "run_times": {"this_property": ["r²SCAN single point with electric field gradients (12 atoms, 864 k-points): 53 s on 16 vCPUs (Intel Xeon).", "r²SCAN single point with electric field gradients on a coarser k-mesh as a check (12 atoms, 450 k-points): 84 s on 4 vCPUs (Intel Xeon).", "r²SCAN single point (12 atoms, 480 k-points): 26 s on 16 vCPUs (AMD EPYC).", "Together these used 27 vCPU-minutes."]}}